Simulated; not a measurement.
{"formula": "Na2UTiN4", "space_group": "P2/m", "property": "band gap", "method": {"name": "HSE06, without phonons or spin–orbit coupling, but for the values that name the coupling", "program": "dft", "known_error": "In our three tests on gaps that end in an empty f level, HSE06 without spin–orbit coupling lay 0 to 1.1 eV above the measured optical gap."}, "notes": ["The change that spin–orbit coupling makes to the gap is from HSE06 made self-consistent with it.", "Coordinates of k are in the reciprocal axes of the conventional cell.", "The remaining notes are on the crystal's structure and ground state.", "In our tests against measurement, r²SCAN bound U₂N₃ too strongly, by 0.12 to 0.15 eV per atom, though it had UN's formation energy right."], "structure": {"cell": {"a": 5.509, "b": 3.35, "c": 5.852, "beta": 107.17}, "sites": [["Na", "1a", 0, 0, 0], ["Na", "1e", 0.5, 0.5, 0], ["U", "1f", 0, 0.5, 0.5], ["Ti", "1g", 0.5, 0, 0.5], ["N", "2m", 0.2402, 0, 0.6892], ["N", "2n", 0.2713, 0.5, 0.3152]], "relaxed_in": "r²SCAN", "starting_structure": "a calculated one from the Alexandria database"}, "values": {"band_gap_eV": 1.73, "gap_type": "indirect", "valence_top_at": "zone-boundary point k = (0.5, 0.5, 0)", "conduction_bottom_at": "zone-boundary point k = (0.5, 0, −0.5)", "least_direct_gap_eV": 1.99, "least_direct_gap_at": "zone-boundary point k = (0.5, 0, 0)", "band_gap_with_spin_orbit_eV": 1.57, "least_direct_gap_with_spin_orbit_eV": 1.99}, "ground_state": {"method": "r²SCAN", "program": "dft", "energy_above_hull_meV_per_atom": 11, "band_gap_eV": 0.67, "band_gap_with_spin_orbit_eV": 0.5, "magnetic_order": "none"}, "run_times": {"this_property": ["HSE06 single point with band energies, 3 runs (8 atoms): from 15 s (45 k-points, bands at 3 k-points) to 1.9 min (150 k-points, bands at 1 k-point) on 16 vCPUs, summing to 3.6 min.", "HSE06+SOC single point with band energies (8 atoms, 45 k-points, bands at 3 k-points): 88 s on 16 vCPUs (AMD EPYC).", "Together these used 82 vCPU-minutes."]}}